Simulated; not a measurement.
{"material": "amorphous Si₄₁B₂₉Ca₁₆Y₁₄ oxide", "family": "silicate glasses and oxynitrides", "design": {"base": "Si", "second": "Y", "second_percent": 14, "third": "B", "third_percent": 29, "fourth": "Ca", "fourth_percent": 16, "nitrogen": 0}, "nominal_atomic_percent": {"B": 11.05, "Ca": 6.1, "O": 61.9, "Si": 15.62, "Y": 5.33}, "method": "One cell of this glass, which learned potentials quenched from the melt and DFT then relaxed. One cell's values scatter about the glass's. Springs kept the hot anions from pairing. So fast a quench leaves more disorder than a real glass has, and the composition may really crystallise or unmix. VASP then calculated the cells in r²SCAN+rVV10 at one k-point, without spin. A cell counts as relaxed if no force is over 0.15 eV/Å. A learned potential proposes how the ions follow a strain or a field, and directions in which it slides are pinned. That can leave one cell's modulus a fifth too high. The moduli are Voigt's averages, an upper bound. Neighbours are counted within 1.32 times the cation's usual distance to its three nearest anions, and their means are over the cations. The mean bond length averages each kind of bond's median. The formation energy is from the elements' crystals and molecules, whose runs had their own cutoff and k-meshes, with no correction. The electrons' responses are plain r²SCAN's. The spectrum is of independent electrons on a finer mesh, with the empty bands raised by HSE06's shift. Tauc's line is fitted where α is 30,000 to 200,000 per cm, and no gap is given where it ends well below the cells' lowest transitions. The index is at 633 nm, from ε∞ in a finite field, with that spectrum's dispersion.", "check_against_measurements": {"summary": "Against measurements on dense films and bulk glasses of oxides and oxynitrides, this method's mean error, and its root-mean-square error in a change, were: density 1% low and 5% (45 cases); Young's modulus 18% low and 21% (29 cases); index 1% high and 3% (34 cases); dielectric constant κ 3% low and 37% (76 cases); Tauc gap 13% low and 23% (31 cases, and 1 with no value). Over amorphous materials of all sorts, they were 1% high and 2% for 50 bond lengths, and 1% high and 13% for 53 coordination numbers. No formation energy or thermal conductivity was compared.", "properties": {"density": {"bar": "met", "least_change_taken_as_resolved": "12%"}, "Young's modulus": {"bar": "missed, with an error in a change of 21% (23% among films), against a bar of 11% and 64% for predicting no change", "least_change_taken_as_resolved": "26%"}, "refractive index": {"bar": "missed, with an error in a change of 4.1% among films, against a bar of 3.5% and 19% for predicting no change", "least_change_taken_as_resolved": "7%"}, "dielectric constant κ": {"bar": "missed, with an error in a change of 37% (45% among films), against a bar of 15% and 90% for predicting no change", "least_change_taken_as_resolved": "57%"}, "Tauc gap": {"bar": "missed, with an error in a change of 23%, against a bar of 9% and 39% for predicting no change", "least_change_taken_as_resolved": "26%"}, "mean bond length": {"bar": "missed, with an error in a change of 2.7% among films, against a bar of 2% and 22% for predicting no change", "least_change_taken_as_resolved": "4%"}, "mean coordination number": {"bar": "missed, with an error in a change of 13% (15% among films), against a bar of 10% and 69% for predicting no change", "least_change_taken_as_resolved": "17%"}}}, "atoms_in_the_cell": {"B": 11, "Ca": 6, "O": 60, "Si": 15, "Y": 5}, "density_g_per_cm3": 2.915, "youngs_modulus_gpa": 60.782, "mean_coordination": 4.378, "mean_bond_length_angstrom": 1.873, "formation_energy_ev_per_atom": -3.045, "static_dielectric_constant": 8.017, "refractive_index": 1.627, "tauc_gap_ev": 6.721, "bulk_modulus_gpa": 49.282, "shear_modulus_gpa": 23.478, "electronic_dielectric_constant": 2.608, "hse06_gap_between_levels_at_gamma_ev": 5.948, "failures": [], "structure_from_the_learned_potential": {"cubic_cell_side_angstrom": 10.792, "positions_angstrom": {"B": [[2.136, 4.134, 10.028], [0.752, 7.28, 0.681], [4.514, 7.629, 0.088], [8.108, 2.294, 5.149], [1.651, 7.878, 5.373], [7.037, 4.85, 9.355], [0.26, 2.035, 7.271], [10.65, 4.246, 3.545], [5.739, 5.53, 0.848], [4.583, 10.651, 7.299], [3.182, 7.064, 6.305]], "Ca": [[9.715, 9.276, 0.568], [1.749, 1.555, 1.519], [10.038, 5.195, 9.598], [1.81, 4.58, 7.072], [2.154, 0.237, 8.632], [5.625, 2.758, 2.626]], "O": [[6.086, 9.702, 5.532], [3.868, 6.075, 5.585], [0.155, 5.028, 2.478], [1.06, 8.543, 1.246], [8.262, 8.917, 4.355], [6.156, 5.141, 10.432], [0.789, 8.364, 4.501], [8.052, 3.744, 9.799], [0.557, 0.86, 10.383], [5.821, 9.268, 3.097], [5.47, 10.409, 0.717], [9.918, 10.0, 9.104], [6.352, 7.328, 7.424], [6.161, 2.027, 10.564], [4.993, 4.013, 4.389], [1.361, 4.857, 9.219], [7.951, 5.987, 9.045], [9.956, 4.732, 4.615], [3.243, 8.015, 2.952], [10.236, 4.627, 7.277], [5.896, 4.897, 2.012], [2.96, 8.398, 5.594], [8.616, 1.125, 10.188], [10.399, 7.134, 0.031], [4.31, 3.37, 6.665], [2.36, 3.097, 5.099], [10.0, 1.674, 8.097], [8.269, 2.621, 1.393], [8.088, 3.4, 5.955], [7.039, 0.68, 2.466], [3.701, 7.189, 7.646], [1.412, 0.644, 4.318], [9.722, 0.445, 2.501], [6.155, 7.103, 4.535], [1.67, 6.778, 6.223], [1.723, 6.334, 0.887], [9.073, 7.904, 7.759], [4.912, 9.531, 8.02], [7.84, 10.127, 7.513], [6.312, 4.431, 8.194], [10.731, 2.185, 5.912], [4.056, 1.825, 1.356], [0.379, 2.941, 3.48], [1.56, 3.767, 0.539], [10.357, 9.978, 6.548], [7.773, 1.042, 5.568], [7.737, 9.137, 1.236], [3.482, 8.491, 0.312], [5.666, 0.804, 7.204], [3.367, 3.729, 9.704], [8.122, 5.871, 6.342], [2.835, 4.728, 2.683], [2.668, 10.36, 2.155], [4.896, 6.69, 1.019], [4.018, 0.899, 9.637], [1.506, 2.178, 7.702], [8.37, 2.45, 3.826], [3.413, 0.095, 6.733], [5.23, 7.649, 9.736], [4.382, 1.513, 4.427]], "Si": [[4.014, 2.91, 5.135], [7.757, 2.42, 10.656], [6.691, 8.611, 4.375], [1.081, 2.147, 4.746], [4.821, 1.009, 0.231], [2.652, 8.817, 1.707], [8.487, 1.448, 2.528], [9.219, 4.626, 6.073], [6.576, 9.99, 1.831], [6.878, 0.017, 6.433], [1.622, 4.941, 1.707], [7.896, 6.824, 7.675], [5.003, 7.946, 8.189], [10.038, 0.836, 9.476], [9.331, 9.503, 7.641]], "Y": [[5.792, 5.217, 6.139], [4.879, 2.794, 8.636], [10.187, 9.922, 4.41], [3.425, 10.243, 4.328], [4.384, 6.146, 3.293]]}}, "structure_relaxed_by_dft": {"cubic_cell_side_angstrom": 10.757, "positions_angstrom": {"B": [[2.143, 4.127, 9.98], [0.748, 7.249, 0.633], [4.524, 7.611, 0.095], [8.079, 2.286, 5.145], [1.676, 7.87, 5.395], [7.029, 4.837, 9.317], [0.211, 2.069, 7.239], [10.598, 4.249, 3.507], [5.744, 5.509, 0.856], [4.538, 10.623, 7.295], [3.191, 7.009, 6.297]], "Ca": [[9.666, 9.22, 0.559], [1.717, 1.549, 1.524], [10.024, 5.132, 9.553], [1.858, 4.571, 7.047], [2.098, 0.262, 8.591], [5.595, 2.746, 2.614]], "O": [[6.047, 9.673, 5.543], [3.796, 5.986, 5.548], [0.139, 5.028, 2.434], [1.048, 8.517, 1.206], [8.225, 8.9, 4.376], [6.157, 5.116, 10.403], [0.837, 8.373, 4.506], [8.025, 3.707, 9.743], [0.552, 0.918, 10.349], [5.788, 9.231, 3.107], [5.433, 10.355, 0.718], [9.925, 9.982, 9.078], [6.388, 7.357, 7.405], [6.129, 2.012, 10.556], [4.99, 3.988, 4.385], [1.38, 4.865, 9.172], [7.955, 5.966, 9.016], [9.91, 4.738, 4.576], [3.211, 7.978, 2.939], [10.222, 4.575, 7.239], [5.892, 4.869, 2.021], [3.015, 8.346, 5.594], [8.565, 1.089, 10.17], [10.362, 7.098, 10.737], [4.264, 3.354, 6.656], [2.332, 3.09, 5.07], [9.921, 1.698, 8.075], [8.26, 2.617, 1.389], [8.04, 3.417, 5.921], [7.021, 0.665, 2.445], [3.769, 7.084, 7.625], [1.391, 0.646, 4.288], [9.706, 0.421, 2.464], [6.112, 7.072, 4.567], [1.655, 6.789, 6.271], [1.729, 6.314, 0.858], [9.108, 7.882, 7.738], [4.848, 9.491, 8.0], [7.824, 10.09, 7.519], [6.291, 4.439, 8.153], [10.648, 2.177, 5.869], [4.02, 1.817, 1.356], [0.356, 2.938, 3.441], [1.542, 3.745, 0.518], [10.341, 9.981, 6.519], [7.731, 1.05, 5.59], [7.692, 9.064, 1.232], [3.474, 8.456, 0.299], [5.636, 0.805, 7.225], [3.386, 3.734, 9.681], [8.125, 5.875, 6.316], [2.816, 4.698, 2.67], [2.657, 10.328, 2.132], [4.904, 6.675, 1.031], [3.985, 0.889, 9.594], [1.462, 2.204, 7.666], [8.371, 2.41, 3.823], [3.375, 0.117, 6.717], [5.264, 7.637, 9.72], [4.354, 1.497, 4.404]], "Si": [[3.988, 2.895, 5.12], [7.723, 2.402, 10.626], [6.653, 8.582, 4.395], [1.049, 2.149, 4.714], [4.779, 0.99, 0.231], [2.633, 8.784, 1.687], [8.47, 1.431, 2.513], [9.197, 4.617, 6.039], [6.542, 9.936, 1.828], [6.846, 0.017, 6.447], [1.612, 4.923, 1.68], [7.917, 6.817, 7.653], [5.026, 7.918, 8.174], [9.994, 0.855, 9.451], [9.328, 9.485, 7.62]], "Y": [[5.782, 5.214, 6.114], [4.882, 2.786, 8.607], [10.162, 9.888, 4.383], [3.393, 10.206, 4.309], [4.358, 6.118, 3.285]]}}, "run_times": ["melt and quench on the learned potential PET-MAD-S 1.6 (with VASP's single points, to correct its pressure), 6 runs (97 to 100 atoms): 2,785 to 4,744 s each on 4 vCPUs (AMD EPYC, Intel Xeon).", "r²SCAN+rVV10 relaxation in VASP, 6 runs (97 to 100 atoms): 370 to 1,322 s each on 16 vCPUs (AMD EPYC).", "r²SCAN response to a field in VASP, 4 runs (97 to 100 atoms): 1,595 to 1,890 s each on 16 vCPUs (AMD EPYC).", "r²SCAN response to a field in VASP (again, by damped steps, as the Born charges had missed their sum rule), 2 runs (97 to 100 atoms): 1,454 to 1,822 s each on 16 vCPUs (Intel Xeon).", "r²SCAN+rVV10 force constants in VASP, 4 runs (97 to 100 atoms): 502 to 1,000 s each on 16 vCPUs (AMD EPYC).", "r²SCAN+rVV10 elastic constants in VASP, 5 runs (97 to 100 atoms): 1,059 to 1,430 s each on 16 vCPUs (AMD EPYC).", "HSE06 levels in VASP, 4 runs (97 to 100 atoms): 213 to 255 s each on 16 vCPUs (AMD EPYC, Intel Xeon).", "r²SCAN optical spectrum in VASP, 4 runs (97 to 100 atoms): 455 to 691 s each on 16 vCPUs (AMD EPYC).", "r²SCAN+rVV10 elastic constants in VASP, with no result: 1,892 s on 16 vCPUs (AMD EPYC)."]}